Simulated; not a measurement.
{"reaction": "[TeOF₅]⁻ + 2 H⁺ + 2 e⁻ ⇌ [TeF₅(H₂O)]⁻", "what": "Reduction of Te(VI) with 5 × fluoride, at a net charge of −1, to Te(IV), with a proton for each electron", "ligand": {"name": "fluoride", "as_a_neutral_molecule": "HF", "SMILES_without_its_movable_protons,_and_with_its_donors_numbered": "[F-:1]"}, "about": "An equilibrium in water at 25 °C and infinite dilution, of the sort that decides what wet etches, cleans and polishes dissolve and keep in solution. A complex here has one central atom, and is given in its lowest form found, with whatever number of bound waters that has. Ions and ligands are crossed to fill series, so many of these species would really precipitate, polymerise or react further, or form too slowly to be seen, and none of that is considered.", "series": ["Reduction of M(VI) with 5 × fluoride, at a net charge of −1, to M(IV), with a proton for each electron", "Reduction of Te(VI) with 5 × L, at a net charge of −1, to Te(IV), with a proton for each electron", "Reduction of Te(VI) with n × fluoride, at a net charge of −1, to Te(IV), with a proton for each electron", "Reduction of Te(VI) with 5 × fluoride, at a net charge of q, to Te(IV), with a proton for each electron"], "method": {"solvent": "There are two models of the water, both inside a continuum. The fuller one gives each solute 12 explicit outer waters, beyond any that are bound to its centre. The other has no outer waters. The continuum has no hydrogen bonds, and hydrates small or highly charged ions too weakly, so without outer waters a reaction that neutralises charge is often too favourable by many powers of ten.", "structures": "The learned potential OrbMol-v2, with a cheap continuum and corrections from DFT, searched the number of bound waters, the donors, the protons' places, the shape and the conformation. The lowest forms were then relaxed in B3LYP-D4 by PySCF, in C-PCM water with SMD's radii, with def2-SVP on H to F, def2-TZVP on heavier atoms (less the main groups' f functions), and diffuse functions on N, chalcogens and halogens. They were ranked by their free energy in ωB97M-V, the main method, less 8 kJ/mol for each bound water, which is our estimate of its gain from outer waters. The lowest was given outer waters, as were any close second and any likely form with one or two more bound waters, which may last only among outer ones. The lowest of those was then taken, by that method and the potential's vibrations, or by DFT's own where those were in doubt. It's used in every method. The model with no outer waters uses the form from which that cluster was begun, which needn't be its own lowest. Except under its clusters, a species is described below as it is with no outer waters.", "outer_waters": "The learned potential searched about 250 arrangements of the outer waters on that form, and B3LYP-D4 relaxed the whole of the likeliest cluster in which the solute keeps its protons and ligands. Its vibrations are from one-sided differences of DFT's forces, less the potential's estimate of their anharmonic error. A solute X has the chemical potential of X(H₂O)₁₂, less that of (H₂O)₁₂ at a twelfth of the liquid's concentration. One minimum so stands for the liquid's many arrangements. Bound waters may come off as it relaxes, which leaves more than 12 outer ones, and those further ones are subtracted at water's own chemical potential. The solute's conformation isn't searched again among the waters, so it may keep an inner hydrogen bond that they would really open. A free ligand, or an ion with only water's ligands, usually has the mean of two or three independent searches. Any CCSD(T) value with outer waters is ωB97M-V's, plus what CCSD(T) changes in the reaction without them, in which each proton is for this counted as H₃O⁺ less H₂O. There is none if a species has another form among the waters.", "free_energies": "All methods share the terms for nuclear motion: a rigid rotor with B3LYP-D4's unscaled harmonic vibrations, from differences of its forces, with Grimme's free-rotor entropy for modes under about 100 cm⁻¹. Small imaginary wavenumbers, which waters' nearly free turns often give, count as real. The terms include the spin's multiplicity and the symmetry number, which for a complex and its clusters is that of its donors on the nearest ideal polyhedron, halved if it's chiral and its ligand isn't. A linear complex has the whole molecule's, if that is larger. Other forms, conformers and orbital degeneracy aren't counted. Solutes are at 1 mol/L, and water is the pure liquid.", "energies": "Final energies are single points by PySCF, in the def2-TZVPD basis with density fitting, in SMD's continuum of water at 25 °C, with SMD18's radii for Br and I and at least 2 Å for each metal. Elements past Kr have def2's scalar-relativistic core potentials, and there is no other relativity, no spin–orbit coupling and no counterpoise correction. The second continuum is C-PCM, with 1.2 times the van der Waals radii (1.32 Å for H, and at least 2.4 Å for metals) and no surface tensions. The values in a vacuum are on the same structures. There most ions with two or more negative charges don't bind their last electrons, which only the basis holds in. CCSD(T) is a composite estimate of its basis limit in a vacuum, with ωB97M-V's solvation energy added: Hartree–Fock in quadruple zeta, MP2's correlation extrapolated from triple and quadruple zeta (both by PySCF), and Psi4's DLPNO-CCSD(T) less its local MP2 in triple zeta, with its normal cut-offs, but for a tight one on pairs and looser ones on triples. The bases are jun-cc-pV(n+d)Z for H, B to F and Al to Cl, cc-pwCVnZ for the d block, and aug-cc-pwCVnZ less its highest diffuse shell for the heavier p block, with core potentials from Cu on. The d block's outer cores and the heavier p block's d shells are correlated, and other cores are frozen. On 14 small reactions of ours, the local approximation was 0.014 eV (0.6% of their mean size) from canonical CCSD(T) on average, and at most 0.04 eV (3%), and bound every complex a little too weakly.", "water": "With outer waters, a water molecule's chemical potential is the step from (H₂O)₁₂ to (H₂O)₁₃, by the means of about 16 searches of each. Without them, it's that of one molecule in the continuum, at 55.34 mol/L.", "electrons": "The electron is at the standard hydrogen electrode, with H₂ gas at 1 bar calculated in the same method.", "properties": "Charges, spins and Wiberg's bond orders are of ωB97M-V's orbitals in SMD, in intrinsic atomic orbitals that are built on the free atoms' Hartree–Fock orbitals. The frontier levels are that calculation's too, where the lowest empty one is often a diffuse state, and the dipole is about the centre of mass.", "tests": "Of 464 species that were searched again with twice the starts, 13 came out over 14 kJ/mol lower with outer waters, which is 2.5 powers of ten in a constant, and 13 as much higher. The largest fall was 25 kJ/mol. Of 925 searches of outer waters on ions that had several, 1 ended over 25 kJ/mol above their middle one, or the lower of two. Such a stray is left out, but wouldn't be noticed in a complex with a ligand, which nearly always has only one. In 189 reactions with no outer waters, ωB97M-V/def2-QZVPPD was 2.9 kJ/mol from the main method on average (4.2% of their free energies' mean size). In 189 reactions with no outer waters, ωB97M-V by Psi4 was 0.9 kJ/mol from the main method on average (1.3% of their free energies' mean size).", "runs": "The runs below include those on rival forms, whose warnings needn't apply to the forms that are used."}, "results": [{"model": "with 12 outer waters", "equation": "[TeOF₅]⁻ + 2 H⁺ + 2 e⁻ ⇌ [TeF₅(H₂O)]⁻", "known_error": "Against 76 potentials that were measured, or follow from measured constants, ωB97M-V's values with 12 outer waters were 0.20 V off on average (34% of their mean size), with a mean error of +0.12. The other methods' average misses were: PBE0-D3(BJ) 0.19, r²SCAN-D4 0.31, CCSD(T) 0.08 (on 12). Between like-charged cases that differ only in the ion or the ligand, the 104 changes were off by 35% of their measured mean size, and 96% of the 83 of 0.2 V or more had the right sign. Within one oxidation state, the 46 changes were off by 14% of their measured mean size, and 100% of the 35 of 0.2 V or more had the right sign. The check of ωB97M-V, whose marks were 0.3 V, 50% and 85%, was passed. For the 6 with this case's charges, the mean error was +0.17, with a standard deviation of 0.39. Too few have this ion or this ligand to give an error for those.", "scatter": "Independent searches of one solute's outer waters scatter by about 6 kJ/mol, which here is a standard deviation of about 0.04 in the value.", "standard potential against the hydrogen electrode, in V": {"ωB97M-V": 1.29, "PBE0-D3(BJ)": 1.27, "r²SCAN-D4": 1.17}, "agreement": "The 3 methods agree in sign, and span 0.12, or 9% of ωB97M-V's value. They share the structures and the model of the water, whose errors aren't in that spread."}, {"model": "with no outer waters", "equation": "[TeOF₅]⁻ + 2 H⁺ + 2 e⁻ ⇌ [TeF₅]⁻ + H₂O", "known_error": "Against 76 potentials that were measured, or follow from measured constants, ωB97M-V's values with no outer waters were 0.47 V off on average (83% of their mean size), with a mean error of +0.43. The other methods' average misses were: PBE0-D3(BJ) 0.36, r²SCAN-D4 0.27, LC-ωPBE-D3(BJ) 0.44, CCSD(T) 0.29 (on 12). Between like-charged cases that differ only in the ion or the ligand, the 104 changes were off by 29% of their measured mean size, and 99% of the 83 of 0.2 V or more had the right sign. Within one oxidation state, the 46 changes were off by 18% of their measured mean size, and 100% of the 35 of 0.2 V or more had the right sign. The check of ωB97M-V, whose marks were 0.3 V, 50% and 85%, was missed. For the 6 with this case's charges, the mean error was +0.29, with a standard deviation of 0.45. Too few have this ion or this ligand to give an error for those.", "standard potential against the hydrogen electrode, in V": {"ωB97M-V": 1.37, "PBE0-D3(BJ)": 1.37, "r²SCAN-D4": 1.22, "LC-ωPBE-D3(BJ)": 1.33, "CCSD(T)": 1.27}, "agreement": "The 5 methods agree in sign, and span 0.15, or 11% of ωB97M-V's value. They share the structures and the model of the water, whose errors aren't in that spread.", "in_another_continuum": {"ωB97M-V in C-PCM": 1.32}}], "change_per_unit_of_pH_V": -0.059, "free_energy's_parts_kJ_per_mol, with H₂ as the reductant": {"ωB97M-V energy in a vacuum": -223.1, "ωB97M-V SMD solvation": -61.9, "B3LYP-D4 nuclear motion, with spin and symmetry": 19.8, "total with no outer waters": -265.2, "ωB97M-V change to the model with outer waters": 16.3, "total with 12 outer waters": -248.9}, "species": [{"species": "[TeOF₅]⁻", "spin": "singlet", "coordination_number": 6, "shape": "octahedral", "opposite_each_other": ["F and F", "F and F", "F and O"], "bonds_to_the_centre": [{"donor": "F", "B3LYP-D4_lengths_Å": [1.931, 1.935, 1.936, 1.936, 1.936], "ωB97M-V_bond_orders": [0.5, 0.49, 0.49, 0.49, 0.49]}, {"donor": "O", "B3LYP-D4_lengths_Å": [1.818], "ωB97M-V_bond_orders": [1.07]}], "ωB97M-V_charges_e": {"Te": 3.0, "F, on average": -0.59, "O": -1.03}, "ωB97M-V_levels_eV": {"highest filled": -11.53, "lowest empty": -1.221}, "ωB97M-V_dipole_D": 1.77, "ωB97M-V_SMD_solvation_energy_kJ_per_mol": -202.2, "CCSD_T1_diagnostic": 0.0158, "B3LYP-D4_zero_point_energy_kJ_per_mol": 34.1, "symmetry_number": 4, "searched": {"relaxations by the learned potential": 352, "constitutions ranked by DFT": 4, "forms that DFT began to relax": 3}, "B3LYP-D4_harmonic_wavenumbers_cm⁻¹": "162 164 193 238 262 263 273 301 303 522 527 565 566 571 784", "B3LYP-D4_atoms_Å": "Te 0.000 0.000 0.000; F -1.780 -0.224 -0.726; F 0.530 -0.536 -1.778; F 0.071 -1.906 0.330; F 1.914 0.088 0.278; F 0.061 1.770 -0.782; O -0.499 0.504 1.674", "its_clusters_with_outer_waters": [{"hydrogen_bonds_given_to_the_outer_waters": 0, "hydrogen_bonds_taken_from_them": 3, "ωB97M-V_charge_on_them_e": -0.17, "B3LYP-D4_bonds_to_the_centre_Å": {"F": [1.923, 1.925, 1.926, 1.926, 1.926], "O": [1.829]}, "ωB97M-V_chemical_potential_less_that_with_no_outer_waters_kJ_per_mol": 17.6}], "the_first_cluster's_B3LYP-D4_atoms_Å": "Te 0.000 0.000 0.000; F -0.906 1.182 1.220; F -1.286 -1.288 0.631; F 1.055 -0.653 1.470; F 0.618 -1.475 -1.073; F -1.348 0.372 -1.324; O 1.220 1.216 -0.614; O 3.865 0.434 -1.018; H 4.368 0.956 -0.337; H 2.922 0.660 -0.854; O 4.109 2.039 -3.195; H 4.730 1.712 -3.863; H 4.127 1.383 -2.451; O 5.191 1.772 0.930; H 4.745 2.649 0.942; H 4.815 1.250 1.676; O 4.105 -0.056 2.733; H 4.722 -0.369 3.411; H 4.081 -0.772 2.053; O -0.943 6.274 -3.044; H -0.166 5.728 -2.768; H -0.555 7.066 -3.447; O 1.302 2.150 -3.265; H 1.163 1.723 -2.393; H 2.273 2.090 -3.397; O 3.999 4.587 -2.066; H 3.037 4.752 -2.194; H 4.141 3.708 -2.485; O 1.196 3.808 0.375; H 1.163 2.862 0.109; H 2.147 3.977 0.576; O 3.918 4.211 0.614; H 4.254 4.997 1.071; H 4.031 4.390 -0.360; O 3.975 -1.822 0.596; H 3.960 -1.101 -0.079; H 4.799 -2.304 0.430; O 1.183 4.720 -2.251; H 1.156 3.838 -2.698; H 1.101 4.492 -1.294; O -0.573 4.255 2.443; H 0.079 4.116 1.715; H -0.493 5.194 2.669"}, {"species": "[TeF₅]⁻", "spin": "singlet", "coordination_number": 5, "shape": "distorted square pyramidal", "bonds_to_the_centre": [{"donor": "F", "B3LYP-D4_lengths_Å": [1.943, 2.032, 2.032, 2.034, 2.034], "ωB97M-V_bond_orders": [0.55, 0.47, 0.47, 0.47, 0.47]}], "ωB97M-V_charges_e": {"Te": 2.32, "F, on average": -0.66}, "ωB97M-V_levels_eV": {"highest filled": -10.685, "lowest empty": 0.639}, "ωB97M-V_dipole_D": 5.01, "ωB97M-V_SMD_solvation_energy_kJ_per_mol": -233.4, "CCSD_T1_diagnostic": 0.016, "B3LYP-D4_zero_point_energy_kJ_per_mol": 22.5, "symmetry_number": 4, "searched": {"relaxations by the learned potential": 176, "constitutions ranked by DFT": 4, "forms that DFT began to relax": 8}, "B3LYP-D4_harmonic_wavenumbers_cm⁻¹": "140 140 162 201 224 291 291 422 422 436 468 562", "B3LYP-D4_atoms_Å": "Te 0.000 0.000 0.000; F -0.015 -1.448 1.426; F -0.606 1.317 -1.426; F -1.900 -0.410 -0.002; F -0.612 1.329 1.413; F -0.009 -1.460 -1.414", "its_clusters_with_outer_waters": [{"its_form_in_this_cluster": {"form": "[TeF₅(H₂O)]⁻", "spin": "singlet", "shape": "octahedral", "donors": {"F": 5, "H₂O": 1}}, "hydrogen_bonds_given_to_the_outer_waters": 2, "hydrogen_bonds_taken_from_them": 6, "ωB97M-V_charge_on_them_e": -0.15, "B3LYP-D4_bonds_to_the_centre_Å": {"F": [1.953, 2.01, 2.059, 2.08, 2.124], "H₂O": [2.796]}, "ωB97M-V_chemical_potential_less_that_with_no_outer_waters_kJ_per_mol": 24.9}], "the_first_cluster's_B3LYP-D4_atoms_Å": "Te 0.000 0.000 0.000; F -0.597 -1.990 0.107; F -0.101 2.055 -0.071; F -1.914 0.237 0.309; F -0.066 0.068 2.121; F -0.609 0.034 -1.915; O 2.871 0.686 0.960; H 3.172 0.793 0.034; H 2.895 1.594 1.341; O 2.018 -1.266 -1.464; H 2.548 -1.837 -0.849; H 2.561 -0.474 -1.657; O 0.815 2.203 3.644; H 0.425 1.529 3.052; H 1.247 1.662 4.347; O 0.865 -2.665 -3.525; H 1.317 -2.166 -2.803; H 1.532 -3.287 -3.850; O 3.298 -2.970 0.249; H 2.508 -3.332 0.716; H 3.732 -2.426 0.941; O 1.008 -3.687 1.672; H 1.172 -3.073 2.421; H 0.396 -3.189 1.097; O 2.725 3.238 2.020; H 2.033 2.943 2.672; H 3.476 3.545 2.550; O 2.132 3.483 -0.764; H 1.260 3.056 -0.642; H 2.466 3.536 0.156; O 1.926 0.414 5.483; H 2.881 0.522 5.608; H 1.837 -0.373 4.895; O 4.026 -1.261 2.324; H 4.850 -1.014 2.768; H 3.710 -0.451 1.833; O 1.580 -1.616 3.566; H 1.014 -1.016 3.037; H 2.484 -1.508 3.185; O 3.328 1.216 -1.760; H 2.950 2.099 -1.511; H 4.227 1.389 -2.076; O -2.427 -2.734 2.116; H -1.821 -2.455 1.404; H -1.885 -3.313 2.673"}], "run_times": ["a search by a learned potential (OrbMol-v2, with a cheap continuum), with single points by B3LYP-D4 in C-PCM water in PySCF, 2 runs (3 to 10 atoms): 18 to 75 s each on 8 vCPUs (AMD EPYC).", "relaxation of the likeliest forms by B3LYP-D4 in C-PCM water, in PySCF (10 atoms): 49 s on 8 vCPUs (Intel Xeon).", "a search by a learned potential (OrbMol-v2, with a cheap continuum), with single points and forces by B3LYP-D4 in C-PCM water in PySCF, 2 runs (9 to 10 atoms): 64 to 88 s each on 8 vCPUs (AMD EPYC, Intel Xeon).", "relaxation of the likeliest forms by B3LYP-D4 in C-PCM water, in PySCF, 2 runs (3 to 9 atoms): 17 to 474 s each on 4 vCPUs (AMD EPYC).", "vibrations by B3LYP-D4 in C-PCM water, in PySCF, 4 runs (2 to 7 atoms): 5 to 99 s each on 4 vCPUs (AMD EPYC).", "def2-TZVPD single points in PySCF, in four functionals in SMD water, and in ωB97M-V also in C-PCM and a vacuum, 6 runs (2 to 7 atoms): 5 to 134 s each on 4 vCPUs (AMD EPYC, Intel Xeon).", "a search of outer waters by a learned potential (OrbMol-v2, with a cheap continuum), 3 runs (42 to 45 atoms): 560 to 887 s each on 32 vCPUs (AMD EPYC, Intel Xeon).", "relaxation with outer waters by B3LYP-D4 in C-PCM water, in PySCF, 3 runs (42 to 45 atoms): 856 to 1,092 s each on 16 vCPUs (AMD EPYC, Intel Xeon).", "vibrations with outer waters by B3LYP-D4 in C-PCM water, in PySCF, 3 runs (43 to 45 atoms): 1,230 to 1,627 s each on 32 vCPUs (AMD EPYC, Intel Xeon).", "def2-TZVPD single points in PySCF, in three functionals in SMD water, 3 runs (42 to 45 atoms): 631 to 893 s each on 16 vCPUs (AMD EPYC).", "a search for forms with more bound waters by a learned potential (OrbMol-v2, with a cheap continuum), with single points by B3LYP-D4 in C-PCM water in PySCF (9 atoms): 31 s on 8 vCPUs (Intel Xeon).", "relaxation by B3LYP-D4 in C-PCM water, in PySCF (2 atoms): 17 s on 4 vCPUs (AMD EPYC)."]}